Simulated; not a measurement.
{"series": "The Si adatom on HfSi (FeB type)", "what_changes": "the face", "about": "These values are gathered from the members' own records, and the series may have further members that aren't given here. A pair of members is compared in the methods that have both. The methods disagree on it if two put it in opposite orders, each by more than any stated margin, and it's otherwise too close to tell if one is within that margin. Signs are counted likewise. A percentage is null where the mean size is within the margin. Agreement between methods doesn't show that they're right.", "quantities": [{"quantity": "its migration barrier in the easiest direction, in eV", "methods_and_checks": ["Plane-wave DFT, on the structures of each member's meta-GGA, which began from a learned potential's search. PBEsol and RPBE are single points. A migration barrier is the highest saddle of the lowest route found on which the defect advances without end, over the lowest form that has the same atoms, which needn't lie on that route. The faces are bare and relaxed, and are ideal cuts unless a note says otherwise. A plane's energy here is the mean of an ideal cut's two sides, so a single face of another plane can be lower. This method missed its lab check. The main method differed from 11 measured barriers of a metal's own adatom, on faces of Al, Cu, Ir, Rh and W, by 22% on average (9 too high), and gave no value for 1 more. Our limit for passing is 20%. Vacancies, formation energies and compounds' faces are unchecked."], "members": [{"member": "(001)", "note": "Its cell has 64 sites. In r²SCAN the Si adatom on (001) forms for under 0.15 eV, so in equilibrium this face wouldn't stay as it was cut.", "r²SCAN": 1.38, "PBEsol": 1.26, "RPBE": 1.16}, {"member": "(100)"}, {"member": "(110)", "note": "Its cell has 96 sites. We chose this cut among ideal ones. In r²SCAN the Hf vacancy on (110) forms for under 0.15 eV, so in equilibrium this face wouldn't stay as it was cut. In r²SCAN the Si adatom on (110) forms for under 0.15 eV, so in equilibrium this face wouldn't stay as it was cut.", "r²SCAN": 1.43, "PBEsol": 1.63, "RPBE": 1.24}, {"member": "(110), in a rearranged cut"}]}]}